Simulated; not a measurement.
{"formula": "ScCoIr", "space_group": "Imma", "property": "relaxed structure and formation energy", "method": {"name": "r²SCAN", "program": "dft", "known_error": "On magnetic metals in our tests, it missed measured formation enthalpies by 0.08 eV per atom and volumes by 2% on average. Its competing phases and elements may have used any of our builds. Put on one zero, their energies agreed within 0.13 meV per atom in nine of ten, but about one magnetic run in fifty ended in another state."}, "notes": ["A learned potential took the relaxation's first steps, and DFT finished it. No distortion of lower symmetry was looked for, except any that an order of spins or orbitals brings, so the crystal may be unstable against one.", "The values with spin–orbit coupling rest on a further run, with no atom moved and the spins started along c. All the others leave it out.", "The hull is built from a list of measured and predicted phases of these elements, in the same method. Most of those were relaxed by a learned potential and then loosely by DFT, which in a few left the potential's cell as it was.", "In our tests the cohesive energies of 22 transition metals missed by 0.4 eV per atom on average, and a compound carries its elements' errors in proportion.", "The states at the Fermi level are averaged over about 0.1 eV.", "The formation energy is relative to hcp Sc (ferromagnetic in r²SCAN, unlike the real metal; the moments lower that metal by about 40 meV per Sc atom), ferromagnetic fcc Co (lower in r²SCAN than its usual form) and fcc Ir.", "Our list of phases has no other structure of this formula, so none was compared.", "r²SCAN puts the magnetic metals Cr, Fe and Co too low in energy beside many of their compounds, so one that has been made can seem unstable, most of all where that element is among its competing phases. In our tests, the formation energies of CoSb, Co₂P, Zr₂Co, HfCo₂, FeGe, FeSi and Cr₃Si lay about 0.1 to 0.2 eV per atom above measured ones, but those of Pt's alloys with Cr or Fe (CrPt₃, FePt, FePt₃ and Fe₃Pt) lay about as far below.", "r²SCAN can give a metal moments that are too large, or that the real one lacks, and can choose the wrong order."], "values": {"formation_energy_eV_per_atom": -0.652, "energy_above_hull_meV_per_atom": 95, "cohesive_energy_eV_per_atom": 5.95, "band_gap_eV": 0.0, "states_at_fermi_level_per_eV_per_atom": 0.61, "unenhanced_sommerfeld_coefficient_mJ_per_K2_per_mol_of_atoms": 1.44, "density_g_per_cm3": 10.77, "volume_Å3_per_atom": 15.22, "magnetic_order": "ferromagnetic", "kind_of_order_is_decided_in_this_method": true, "net_moment_μB_per_formula_unit": 1.74, "formation_energy_with_spin_orbit_eV_per_atom": -0.655, "band_gap_with_spin_orbit_eV": 0.0, "states_at_fermi_level_with_spin_orbit_per_eV_per_atom": 0.62, "dimensions_of_bonding": 3, "is_polar": false, "nearest_neighbours_Å": {"Co–Co": 2.41, "Co–Ir": 2.52, "Sc–Co": 2.85}, "neighbours": {"Sc": "6 Co (2 at 2.85 and 4 at 3.10 Å), 6 Ir (4 at 2.89 and 2 at 2.99 Å) and 4 Sc (2 at 3.03 and 2 at 3.18 Å)", "Co": "2 Co at 2.41 Å, 4 Ir at 2.52 Å and 6 Sc (2 at 2.85 and 4 at 3.10 Å) [icosahedron]", "Ir": "4 Co at 2.52 Å, 2 Ir at 2.71 Å and 6 Sc (4 at 2.89 and 2 at 2.99 Å) [icosahedron]"}, "lowest_mixture_of_other_formulas": [{"formula": "ScIr", "space_group": "Pm-3m", "share_of_atoms": 0.667, "formation_energy_eV_per_atom": -1.122, "structure_is_from": "the Materials Project"}, {"formula": "Co", "share_of_atoms": 0.333}], "energy_above_that_mixture_meV_per_atom": 95}, "structure": {"cell": {"a": 4.819, "b": 5.419, "c": 6.997}, "sites": [["Sc", "4e", 0, 0.25, 0.6192], ["Co", "4c", 0.25, 0.25, 0.25], ["Ir", "4a", 0, 0, 0]], "relaxed_in": "r²SCAN", "before_relaxation": {"source": "a calculated one from the Alexandria database", "space_group": "Imma", "cell": {"a": 4.89, "b": 5.246, "c": 7.06}, "sites": [["Sc", "4e", 0, 0.25, 0.6209], ["Co", "4c", 0.25, 0.25, 0.25], ["Ir", "4a", 0, 0, 0]]}}, "run_times": {"relaxation_and_ground_state": ["The learned potential PET-OMat, first guess at the structure, which DFT may not use (6 atoms): 12 s on 4 vCPUs (AMD EPYC).", "r²SCAN single point, 5 runs (6 atoms): from 5 s (8×8×8 k-mesh, light settings) to 28 s (10×10×10 k-mesh, spin-polarised) on 4 vCPUs, summing to 67 s.", "r²SCAN single point, 9 runs (spin-polarised): from 9 s (12 atoms, 256 k-points, light settings) to 23 s (12 atoms, 500 k-points) on 16 vCPUs (AMD EPYC), summing to 2.4 min.", "r²SCAN relaxation, 5 runs (spin-polarised): from 12 s (6 atoms, 432 k-points, 6 steps) to 56 s (12 atoms, 256 k-points, 6 steps) on 16 vCPUs, summing to 2.1 min.", "r²SCAN single point with band energies (6 atoms, 10×10×10 k-mesh, bands at 356 k-points, spin-polarised): 15 s on 16 vCPUs (AMD EPYC).", "r²SCAN single point with density of states (6 atoms, 192 k-points, 1,536-point k-mesh for the density of states, spin-polarised): 10 s on 16 vCPUs (Intel Xeon).", "r²SCAN+SOC single point with density of states (6 atoms, 192 k-points, 1,536-point k-mesh for the density of states): 22 s on 16 vCPUs (AMD EPYC).", "Together these used 90 vCPU-minutes."]}}